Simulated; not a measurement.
{"material": "amorphous Ga₀.₆Al₀.₄O₁.₅ on 3C-SiC", "family": "amorphous insulators on silicon, germanium and other cubic channels", "design": {"channel": "3C-SiC", "host": "Ga", "guest": "Al", "share": 0.4, "nitrogen": 0}, "what": "one periodic stack of amorphous Ga₀.₆Al₀.₄O₁.₅ and 3C-SiC(001), with two interfaces", "formula": "Al16Ga24C60O80Si70", "method": "A stack is periodic, with two abrupt interfaces on 3C-SiC(001), and has no native oxide, interlayer, hydrogen or fixed charge. Both of the channel's faces end in Si. The insulator has just enough extra anions to take the electrons of the faces' cut bonds. The insulator was melted and quenched between the faces by the learned potential PET-MAD, with every mass set to 25 u, under restraints that keep the channel whole, its back bonds free of anions, the anions apart and the film unpolarised. Then r²SCAN relaxed it for up to about eight steps at one k-point, with the channel's inner planes held, and lined up the two sides by the potentials at their atoms. The insulator's edges are medians over 6 cells of the glass alone, which PET-MAD quenched and r²SCAN relaxed. They are from PBE0 with 1/ε∞ of exact exchange, in one snapshot of PET-MAD's zero-point and 300 K vibrations. The channel's edges are HSE06's at r²SCAN's lattice, with the valence edge raised as spin–orbit coupling raises r²SCAN's. The code is our DFT code, but for the channel's lattice and spin–orbit shift and the glass's ε∞, which are VASP's.", "check_against_measurements": {"summary": "This method failed its check, against internal photoemission from one group on 12 channels and photoemission from seven groups on silicon. Between channels, a change in the insulator's conduction edge over the channel's valence edge was 0.68 eV off (root mean square), where 0.5 was allowed and predicting no change gives 0.70. A change of insulator was 0.69 eV off for electrons, against 0.64, and 0.87 for holes, against 0.92. Without silica, both were about twice as far off as predicting no change. Against internal photoemission, the conduction edges of insulators other than silica lay 0.5 eV too low on silicon, on average, and 0.5 eV too high on germanium. Barriers for holes were 0.7 eV too high on average, and Al₂O₃'s and HfO₂'s on silicon 0.9 to 2.3 eV too high. Nine of the alloy channels weren't compared, SiGe among them. The channel's gap, which the barrier for electrons subtracts, is unchecked, as are the density, the permittivity and the bonds.", "properties": {}}, "caveats": ["The potential feels no long-range field, and it sets where the ions near the interface end up, and so the interface's dipole. Melting eight pairs again in r²SCAN moved their mean barriers by up to 0.7 eV, and the standard errors leave that out.", "A stack has a gap if r²SCAN gives it over 0.3 eV at its one k-point. The others are averaged in, and the mean is unsound if they are the majority.", "By our own rule, a cell is partly crystallised if its cations' strongest Bragg peak is over half a perfect crystal's. Glassy ones have 0.15 to 0.4 of it, and some lie between.", "The hybrid's gaps of these glasses can miss those of real films by about 2 eV either way. Silica's is 9.9 eV against a measured 8.9 (Afanas'ev and Stesmans, 2000)."], "this_stack": {"electron_barrier_ev": 0.337, "hole_barrier_ev": 2.826, "r2scan_gap_at_one_k_point_ev": 2.183}, "mean_of_all_stacks": {"electron_barrier_ev": 0.498, "hole_barrier_ev": 2.665, "percent_with_a_gap": 100.0}, "partly_crystallised": false, "strongest_bragg_peak_of_the_cations": 0.274, "mean_atom_of_the_channel_faces": {"bonds_to_insulator_anions": 2.0, "bonds_to_insulator_cations": 0.0, "bonds_along_the_face": 0.0, "share_with_under_four_bonds": 0.0}, "largest_force_left_ev_angstrom": 0.077, "quench_ps": 14.1, "structure_from_learned_potential": {"lattice_angstrom": [[8.708, 4.354, 0.0], [-4.354, 8.708, 0.0], [0.0, 0.0, 30.215]], "sites_fractional": [["Si", 0.9943, 0.9985, 0.4293], ["Si", 0.2765, 0.0925, 0.4319], ["Si", 0.2035, 0.4024, 0.4294], ["Si", 0.4957, 0.5027, 0.4311], ["Si", 0.4339, 0.8029, 0.4369], ["Si", 0.7137, 0.9073, 0.4289], ["Si", 0.6297, 0.2231, 0.4413], ["Si", 0.9184, 0.3071, 0.4269], ["Si", 0.7845, 0.5959, 0.4283], ["Si", 0.0654, 0.698, 0.4345], ["C", 0.2491, 0.2481, 0.3955], ["C", 0.3491, 0.9444, 0.3999], ["C", 0.4525, 0.6541, 0.3966], ["C", 0.5525, 0.3489, 0.3991], ["C", 0.6527, 0.0633, 0.3995], ["C", 0.748, 0.7517, 0.394], ["C", 0.8498, 0.451, 0.3935], ["C", 0.9531, 0.151, 0.3939], ["C", 0.0441, 0.8471, 0.3954], ["C", 0.1474, 0.5566, 0.3979], ["Si", 0.1018, 0.1998, 0.3587], ["Si", 0.1999, 0.8954, 0.3614], ["Si", 0.2993, 0.6046, 0.3613], ["Si", 0.4024, 0.2973, 0.3613], ["Si", 0.4999, 0.0038, 0.3627], ["Si", 0.5989, 0.701, 0.3592], ["Si", 0.699, 0.3983, 0.3598], ["Si", 0.7998, 0.1038, 0.3601], ["Si", 0.8985, 0.7992, 0.3588], ["Si", 0.0009, 0.5026, 0.3594], ["C", 0.15, 0.05, 0.3242], ["C", 0.45, 0.15, 0.3242], ["C", 0.35, 0.45, 0.3242], ["C", 0.65, 0.55, 0.3242], ["C", 0.55, 0.85, 0.3242], ["C", 0.85, 0.95, 0.3242], ["C", 0.75, 0.25, 0.3242], ["C", 0.05, 0.35, 0.3242], ["C", 0.95, 0.65, 0.3242], ["C", 0.25, 0.75, 0.3242], ["Si", 0.0, 0.0, 0.2882], ["Si", 0.3, 0.1, 0.2882], ["Si", 0.2, 0.4, 0.2882], ["Si", 0.5, 0.5, 0.2882], ["Si", 0.4, 0.8, 0.2882], ["Si", 0.7, 0.9, 0.2882], ["Si", 0.6, 0.2, 0.2882], ["Si", 0.9, 0.3, 0.2882], ["Si", 0.8, 0.6, 0.2882], ["Si", 0.1, 0.7, 0.2882], ["C", 0.25, 0.25, 0.2522], ["C", 0.35, 0.95, 0.2522], ["C", 0.45, 0.65, 0.2522], ["C", 0.55, 0.35, 0.2522], ["C", 0.65, 0.05, 0.2522], ["C", 0.75, 0.75, 0.2522], ["C", 0.85, 0.45, 0.2522], ["C", 0.95, 0.15, 0.2522], ["C", 0.05, 0.85, 0.2522], ["C", 0.15, 0.55, 0.2522], ["Si", 0.1, 0.2, 0.2162], ["Si", 0.2, 0.9, 0.2162], ["Si", 0.3, 0.6, 0.2162], ["Si", 0.4, 0.3, 0.2162], ["Si", 0.5, 1.0, 0.2162], ["Si", 0.6, 0.7, 0.2162], ["Si", 0.7, 0.4, 0.2162], ["Si", 0.8, 0.1, 0.2162], ["Si", 0.9, 0.8, 0.2162], ["Si", 1.0, 0.5, 0.2162], ["C", 0.15, 0.05, 0.1801], ["C", 0.45, 0.15, 0.1801], ["C", 0.35, 0.45, 0.1801], ["C", 0.65, 0.55, 0.1801], ["C", 0.55, 0.85, 0.1801], ["C", 0.85, 0.95, 0.1801], ["C", 0.75, 0.25, 0.1801], ["C", 0.05, 0.35, 0.1801], ["C", 0.95, 0.65, 0.1801], ["C", 0.25, 0.75, 0.1801], ["Si", 0.0, 0.0, 0.1441], ["Si", 0.3, 0.1, 0.1441], ["Si", 0.2, 0.4, 0.1441], ["Si", 0.5, 0.5, 0.1441], ["Si", 0.4, 0.8, 0.1441], ["Si", 0.7, 0.9, 0.1441], ["Si", 0.6, 0.2, 0.1441], ["Si", 0.9, 0.3, 0.1441], ["Si", 0.8, 0.6, 0.1441], ["Si", 0.1, 0.7, 0.1441], ["C", 0.25, 0.25, 0.1081], ["C", 0.35, 0.95, 0.1081], ["C", 0.45, 0.65, 0.1081], ["C", 0.55, 0.35, 0.1081], ["C", 0.65, 0.05, 0.1081], ["C", 0.75, 0.75, 0.1081], ["C", 0.85, 0.45, 0.1081], ["C", 0.95, 0.15, 0.1081], ["C", 0.05, 0.85, 0.1081], ["C", 0.15, 0.55, 0.1081], ["Si", 0.0945, 0.199, 0.0702], ["Si", 0.1992, 0.8995, 0.0728], ["Si", 0.3048, 0.5991, 0.0709], ["Si", 0.4016, 0.3009, 0.0716], ["Si", 0.4985, 0.9978, 0.0722], ["Si", 0.5951, 0.6984, 0.0709], ["Si", 0.7009, 0.3991, 0.0717], ["Si", 0.8048, 0.101, 0.0707], ["Si", 0.9011, 0.7998, 0.073], ["Si", 0.9985, 0.4971, 0.0718], ["C", 0.1462, 0.0465, 0.0351], ["C", 0.4492, 0.1477, 0.0373], ["C", 0.3569, 0.4501, 0.0323], ["C", 0.6481, 0.5484, 0.0355], ["C", 0.543, 0.8482, 0.0337], ["C", 0.8537, 0.9472, 0.0351], ["C", 0.7539, 0.2505, 0.0339], ["C", 0.043, 0.3478, 0.0324], ["C", 0.9505, 0.6503, 0.0381], ["C", 0.2498, 0.7506, 0.0375], ["Si", 0.0108, 0.9655, 0.9978], ["Si", 0.2958, 0.1094, 0.0019], ["Si", 0.1998, 0.3968, 0.0005], ["Si", 0.5217, 0.473, 0.9936], ["Si", 0.38, 0.8207, 0.9972], ["Si", 0.6989, 0.8998, 0.0016], ["Si", 0.6036, 0.184, 0.0022], ["Si", 0.8817, 0.3291, 0.9912], ["Si", 0.796, 0.6169, 0.003], ["Si", 0.1063, 0.6822, 0.0032], ["O", 0.8539, 0.952, 0.4562], ["O", 0.4662, 0.8291, 0.7138], ["O", 0.7913, 0.5357, 0.6305], ["Ga", 0.6527, 0.1234, 0.8024], ["O", 0.7827, 0.1952, 0.7637], ["O", 0.9557, 0.1406, 0.8652], ["Ga", 0.1773, 0.0694, 0.6788], ["Al", 0.6275, 0.8862, 0.7455], ["O", 0.5542, 0.3162, 0.974], ["Ga", 0.2531, 0.7335, 0.5198], ["Ga", 0.9149, 0.8714, 0.5756], ["O", 0.7505, 0.7585, 0.9753], ["Al", 0.5539, 0.3573, 0.8393], ["Al", 0.1868, 0.7019, 0.6025], ["O", 0.1477, 0.5405, 0.975], ["O", 0.9496, 0.4184, 0.7624], ["O", 0.1704, 0.7349, 0.7464], ["Al", 0.3602, 0.1098, 0.7774], ["Ga", 0.4543, 0.6459, 0.9097], ["Ga", 0.8647, 0.855, 0.8163], ["O", 0.3806, 0.1306, 0.4701], ["O", 0.6318, 0.437, 0.7912], ["O", 0.6976, 0.7622, 0.655], ["Al", 0.7288, 0.9356, 0.6562], ["O", 0.4283, 0.6575, 0.7926], ["Ga", 0.9088, 0.0594, 0.7351], ["O", 0.1313, 0.2623, 0.5408], ["O", 0.3581, 0.0804, 0.5607], ["O", 0.4775, 0.205, 0.8142], ["O", 0.3409, 0.0077, 0.6502], ["O", 0.8247, 0.2649, 0.6498], ["Ga", 0.2861, 0.8512, 0.8554], ["O", 0.9383, 0.4613, 0.8732], ["Al", 0.9031, 0.5757, 0.5862], ["O", 0.9794, 0.9849, 0.788], ["O", 0.127, 0.7622, 0.4784], ["O", 0.7696, 0.9541, 0.7124], ["O", 0.532, 0.5488, 0.6352], ["O", 0.1882, 0.4768, 0.7842], ["O", 0.9877, 0.0415, 0.9519], ["O", 0.4171, 0.559, 0.7111], ["O", 0.0578, 0.3547, 0.455], ["O", 0.556, 0.5477, 0.9469], ["O", 0.6061, 0.305, 0.597], ["O", 0.3482, 0.4502, 0.4551], ["Ga", 0.9923, 0.6332, 0.8625], ["Ga", 0.7875, 0.6381, 0.6911], ["Al", 0.9957, 0.9858, 0.8988], ["O", 0.1176, 0.1614, 0.627], ["O", 0.304, 0.1451, 0.7208], ["O", 0.9204, 0.8308, 0.8755], ["Ga", 0.6418, 0.6707, 0.5963], ["O", 0.8297, 0.9956, 0.6129], ["Al", 0.2107, 0.4045, 0.5722], ["O", 0.7887, 0.2642, 0.4575], ["O", 0.0334, 0.4247, 0.6009], ["O", 0.3224, 0.9372, 0.7981], ["O", 0.0278, 0.9815, 0.5454], ["O", 0.2536, 0.8418, 0.5721], ["O", 0.3717, 0.3594, 0.5449], ["O", 0.7035, 0.2658, 0.856], ["Al", 0.7365, 0.1623, 0.6085], ["Ga", 0.0389, 0.5929, 0.763], ["O", 0.8456, 0.4875, 0.9743], ["O", 0.3137, 0.4164, 0.6206], ["Ga", 0.6871, 0.3767, 0.5368], ["O", 0.7997, 0.2087, 0.5541], ["O", 0.6068, 0.0633, 0.6432], ["O", 0.9692, 0.6479, 0.7048], ["O", 0.4491, 0.7905, 0.8735], ["Al", 0.8662, 0.2981, 0.8855], ["O", 0.0596, 0.8157, 0.9745], ["Ga", 0.5562, 0.5715, 0.7544], ["O", 0.1894, 0.1915, 0.7951], ["Ga", 0.4726, 0.1107, 0.6871], ["O", 0.5821, 0.5329, 0.5529], ["O", 0.4322, 0.4745, 0.8633], ["O", 0.2478, 0.2513, 0.9746], ["Ga", 0.0171, 0.3064, 0.6548], ["O", 0.5794, 0.2567, 0.4955], ["O", 0.5789, 0.8669, 0.4566], ["Al", 0.3896, 0.9408, 0.5984], ["O", 0.3599, 0.7164, 0.9574], ["O", 0.0554, 0.9312, 0.6894], ["O", 0.8701, 0.2641, 0.9426], ["O", 0.393, 0.7328, 0.483], ["O", 0.157, 0.3927, 0.6945], ["Ga", 0.3038, 0.5507, 0.8251], ["O", 0.6962, 0.9321, 0.8017], ["Ga", 0.4444, 0.7022, 0.6659], ["Ga", 0.1167, 0.3179, 0.7524], ["O", 0.9202, 0.6385, 0.4556], ["O", 0.0107, 0.7189, 0.6054], ["O", 0.1554, 0.9811, 0.8679], ["O", 0.6442, 0.5466, 0.4559], ["O", 0.5328, 0.0537, 0.7479], ["Ga", 0.9548, 0.3082, 0.5506], ["O", 0.3417, 0.9726, 0.9741], ["O", 0.026, 0.1865, 0.7119], ["O", 0.2445, 0.7099, 0.6568], ["O", 0.7952, 0.7274, 0.5636], ["O", 0.8613, 0.4672, 0.537], ["Ga", 0.1563, 0.0891, 0.5693], ["O", 0.2156, 0.5857, 0.558], ["O", 0.5035, 0.3001, 0.682], ["O", 0.6866, 0.7085, 0.7444], ["O", 0.928, 0.6795, 0.805], ["O", 0.1854, 0.6762, 0.8546], ["O", 0.1308, 0.0492, 0.456], ["Al", 0.105, 0.7619, 0.6928], ["Ga", 0.6676, 0.3933, 0.6551], ["Al", 0.0801, 0.0871, 0.8252], ["O", 0.4908, 0.7951, 0.6084], ["Al", 0.4719, 0.4349, 0.5894], ["O", 0.6516, 0.0423, 0.9751], ["Ga", 0.3438, 0.4088, 0.681], ["Al", 0.7772, 0.3754, 0.7593], ["O", 0.7156, 0.4657, 0.7113], ["Ga", 0.3418, 0.7899, 0.7592], ["Al", 0.4153, 0.2051, 0.5205]]}, "structure_after_r2scan": {"lattice_angstrom": [[8.708, 4.354, 0.0], [-4.354, 8.708, 0.0], [0.0, 0.0, 30.215]], "sites_fractional": [["Si", 0.9948, 0.9982, 0.4293], ["Si", 0.2771, 0.092, 0.4322], ["Si", 0.204, 0.4018, 0.4297], ["Si", 0.4966, 0.5026, 0.4313], ["Si", 0.4348, 0.8024, 0.4369], ["Si", 0.7144, 0.907, 0.4291], ["Si", 0.6323, 0.2216, 0.4407], ["Si", 0.9194, 0.3076, 0.4273], ["Si", 0.7857, 0.596, 0.4284], ["Si", 0.0662, 0.6969, 0.4347], ["C", 0.2496, 0.2477, 0.396], ["C", 0.3498, 0.9442, 0.4002], ["C", 0.453, 0.6537, 0.3968], ["C", 0.553, 0.3482, 0.3995], ["C", 0.6539, 0.0633, 0.3998], ["C", 0.7483, 0.7516, 0.3943], ["C", 0.8505, 0.4509, 0.3938], ["C", 0.9535, 0.1514, 0.3944], ["C", 0.0447, 0.8465, 0.3958], ["C", 0.1478, 0.5558, 0.3981], ["Si", 0.1021, 0.1998, 0.3589], ["Si", 0.2002, 0.8956, 0.3615], ["Si", 0.2997, 0.6043, 0.3614], ["Si", 0.4025, 0.2972, 0.3614], ["Si", 0.5003, 0.0035, 0.3628], ["Si", 0.5992, 0.7011, 0.3593], ["Si", 0.6999, 0.3983, 0.3599], ["Si", 0.8006, 0.1042, 0.3602], ["Si", 0.8989, 0.7989, 0.359], ["Si", 0.0011, 0.5026, 0.3595], ["C", 0.15, 0.05, 0.3242], ["C", 0.45, 0.15, 0.3242], ["C", 0.35, 0.45, 0.3242], ["C", 0.65, 0.55, 0.3242], ["C", 0.55, 0.85, 0.3242], ["C", 0.85, 0.95, 0.3242], ["C", 0.75, 0.25, 0.3242], ["C", 0.05, 0.35, 0.3242], ["C", 0.95, 0.65, 0.3242], ["C", 0.25, 0.75, 0.3242], ["Si", 0.0, 0.0, 0.2882], ["Si", 0.3, 0.1, 0.2882], ["Si", 0.2, 0.4, 0.2882], ["Si", 0.5, 0.5, 0.2882], ["Si", 0.4, 0.8, 0.2882], ["Si", 0.7, 0.9, 0.2882], ["Si", 0.6, 0.2, 0.2882], ["Si", 0.9, 0.3, 0.2882], ["Si", 0.8, 0.6, 0.2882], ["Si", 0.1, 0.7, 0.2882], ["C", 0.25, 0.25, 0.2522], ["C", 0.35, 0.95, 0.2522], ["C", 0.45, 0.65, 0.2522], ["C", 0.55, 0.35, 0.2522], ["C", 0.65, 0.05, 0.2522], ["C", 0.75, 0.75, 0.2522], ["C", 0.85, 0.45, 0.2522], ["C", 0.95, 0.15, 0.2522], ["C", 0.05, 0.85, 0.2522], ["C", 0.15, 0.55, 0.2522], ["Si", 0.1, 0.2, 0.2162], ["Si", 0.2, 0.9, 0.2162], ["Si", 0.3, 0.6, 0.2162], ["Si", 0.4, 0.3, 0.2162], ["Si", 0.5, 1.0, 0.2162], ["Si", 0.6, 0.7, 0.2162], ["Si", 0.7, 0.4, 0.2162], ["Si", 0.8, 0.1, 0.2162], ["Si", 0.9, 0.8, 0.2162], ["Si", 1.0, 0.5, 0.2162], ["C", 0.15, 0.05, 0.1801], ["C", 0.45, 0.15, 0.1801], ["C", 0.35, 0.45, 0.1801], ["C", 0.65, 0.55, 0.1801], ["C", 0.55, 0.85, 0.1801], ["C", 0.85, 0.95, 0.1801], ["C", 0.75, 0.25, 0.1801], ["C", 0.05, 0.35, 0.1801], ["C", 0.95, 0.65, 0.1801], ["C", 0.25, 0.75, 0.1801], ["Si", 0.0, 0.0, 0.1441], ["Si", 0.3, 0.1, 0.1441], ["Si", 0.2, 0.4, 0.1441], ["Si", 0.5, 0.5, 0.1441], ["Si", 0.4, 0.8, 0.1441], ["Si", 0.7, 0.9, 0.1441], ["Si", 0.6, 0.2, 0.1441], ["Si", 0.9, 0.3, 0.1441], ["Si", 0.8, 0.6, 0.1441], ["Si", 0.1, 0.7, 0.1441], ["C", 0.25, 0.25, 0.1081], ["C", 0.35, 0.95, 0.1081], ["C", 0.45, 0.65, 0.1081], ["C", 0.55, 0.35, 0.1081], ["C", 0.65, 0.05, 0.1081], ["C", 0.75, 0.75, 0.1081], ["C", 0.85, 0.45, 0.1081], ["C", 0.95, 0.15, 0.1081], ["C", 0.05, 0.85, 0.1081], ["C", 0.15, 0.55, 0.1081], ["Si", 0.0948, 0.1991, 0.0706], ["Si", 0.1993, 0.8994, 0.0729], ["Si", 0.3047, 0.5994, 0.0711], ["Si", 0.4019, 0.3009, 0.0717], ["Si", 0.4983, 0.9979, 0.0723], ["Si", 0.5954, 0.6985, 0.0712], ["Si", 0.7011, 0.399, 0.0719], ["Si", 0.8047, 0.1008, 0.0709], ["Si", 0.9013, 0.7997, 0.073], ["Si", 0.9983, 0.4974, 0.0719], ["C", 0.1463, 0.0467, 0.0357], ["C", 0.4493, 0.1478, 0.0376], ["C", 0.3573, 0.4506, 0.0326], ["C", 0.6483, 0.5485, 0.0361], ["C", 0.5431, 0.8481, 0.0341], ["C", 0.8538, 0.9473, 0.0354], ["C", 0.7542, 0.2503, 0.0344], ["C", 0.0433, 0.3479, 0.0329], ["C", 0.9504, 0.6504, 0.0383], ["C", 0.2498, 0.7506, 0.0377], ["Si", 0.011, 0.9668, 0.9989], ["Si", 0.2958, 0.1094, 0.0026], ["Si", 0.2001, 0.3971, 0.0012], ["Si", 0.522, 0.4725, 0.995], ["Si", 0.3804, 0.8214, 0.9981], ["Si", 0.699, 0.8996, 0.0022], ["Si", 0.6037, 0.1842, 0.0029], ["Si", 0.8833, 0.3284, 0.9926], ["Si", 0.7958, 0.6159, 0.0036], ["Si", 0.1056, 0.683, 0.0037], ["O", 0.8545, 0.9521, 0.4565], ["O", 0.4806, 0.8236, 0.7157], ["O", 0.805, 0.5263, 0.6335], ["Ga", 0.6639, 0.1179, 0.8066], ["O", 0.7912, 0.1925, 0.7671], ["O", 0.9695, 0.1373, 0.8667], ["Ga", 0.1906, 0.0567, 0.6798], ["Al", 0.6413, 0.8811, 0.7482], ["O", 0.554, 0.3164, 0.9748], ["Ga", 0.2563, 0.7232, 0.5193], ["Ga", 0.9316, 0.8599, 0.5797], ["O", 0.7495, 0.7578, 0.9761], ["Al", 0.5636, 0.3506, 0.8416], ["Al", 0.2024, 0.6846, 0.6034], ["O", 0.1485, 0.541, 0.9758], ["O", 0.9617, 0.4113, 0.7644], ["O", 0.1827, 0.7296, 0.7462], ["Al", 0.3736, 0.1021, 0.7788], ["Ga", 0.4635, 0.6501, 0.9122], ["Ga", 0.8795, 0.8496, 0.8179], ["O", 0.379, 0.1289, 0.4713], ["O", 0.6431, 0.4328, 0.7941], ["O", 0.7125, 0.7556, 0.6583], ["Al", 0.747, 0.9287, 0.6593], ["O", 0.438, 0.6539, 0.7944], ["Ga", 0.913, 0.0634, 0.7395], ["O", 0.1417, 0.2532, 0.5426], ["O", 0.3686, 0.0687, 0.5615], ["O", 0.4879, 0.1984, 0.8163], ["O", 0.3563, 0.9993, 0.6503], ["O", 0.8386, 0.2558, 0.6526], ["Ga", 0.2983, 0.847, 0.8569], ["O", 0.9489, 0.4568, 0.8741], ["Al", 0.9165, 0.5645, 0.5889], ["O", 0.9924, 0.9821, 0.7901], ["O", 0.1286, 0.7561, 0.4794], ["O", 0.7864, 0.9469, 0.7158], ["O", 0.5464, 0.5424, 0.637], ["O", 0.2009, 0.4718, 0.7855], ["O", 0.9914, 0.0429, 0.9527], ["O", 0.4321, 0.5537, 0.7133], ["O", 0.0588, 0.354, 0.4559], ["O", 0.5593, 0.5471, 0.9484], ["O", 0.6175, 0.2955, 0.6016], ["O", 0.349, 0.4495, 0.4558], ["Ga", 0.0057, 0.6287, 0.8645], ["Ga", 0.8007, 0.6294, 0.6932], ["Al", 0.0081, 0.9811, 0.9009], ["O", 0.1351, 0.1569, 0.629], ["O", 0.3159, 0.129, 0.7223], ["O", 0.9348, 0.8251, 0.8772], ["Ga", 0.6547, 0.662, 0.5977], ["O", 0.8408, 0.9874, 0.6143], ["Al", 0.2218, 0.3951, 0.5737], ["O", 0.7899, 0.2664, 0.4587], ["O", 0.0441, 0.4133, 0.6029], ["O", 0.3326, 0.9309, 0.7996], ["O", 0.0451, 0.9685, 0.5495], ["O", 0.2702, 0.8232, 0.5732], ["O", 0.3838, 0.346, 0.5487], ["O", 0.7142, 0.2571, 0.8577], ["Al", 0.7481, 0.1552, 0.6109], ["Ga", 0.0528, 0.5872, 0.7643], ["O", 0.8451, 0.4857, 0.9753], ["O", 0.3241, 0.4205, 0.6223], ["Ga", 0.6983, 0.3686, 0.5349], ["O", 0.8086, 0.2027, 0.556], ["O", 0.6256, 0.0576, 0.6481], ["O", 0.9825, 0.6373, 0.7065], ["O", 0.4632, 0.7892, 0.8741], ["Al", 0.8781, 0.2928, 0.8872], ["O", 0.0596, 0.8169, 0.9749], ["Ga", 0.5682, 0.5677, 0.7572], ["O", 0.2036, 0.1869, 0.7966], ["Ga", 0.4844, 0.1027, 0.6885], ["O", 0.5952, 0.5207, 0.555], ["O", 0.4427, 0.4674, 0.8643], ["O", 0.2477, 0.2516, 0.9757], ["Ga", 0.0299, 0.2968, 0.6569], ["O", 0.5846, 0.2483, 0.4965], ["O", 0.5797, 0.8674, 0.4571], ["Al", 0.4002, 0.9279, 0.5986], ["O", 0.3618, 0.7198, 0.9572], ["O", 0.0709, 0.9167, 0.6847], ["O", 0.8753, 0.263, 0.9439], ["O", 0.397, 0.7313, 0.4834], ["O", 0.1704, 0.3833, 0.6965], ["Ga", 0.3157, 0.5448, 0.8269], ["O", 0.7105, 0.9282, 0.8048], ["Ga", 0.4604, 0.6967, 0.6676], ["Ga", 0.129, 0.3115, 0.7542], ["O", 0.9206, 0.6383, 0.4561], ["O", 0.0264, 0.7057, 0.6093], ["O", 0.1684, 0.9768, 0.8701], ["O", 0.6457, 0.5457, 0.4564], ["O", 0.5462, 0.0472, 0.7506], ["Ga", 0.9651, 0.2999, 0.5513], ["O", 0.3414, 0.9729, 0.9749], ["O", 0.0392, 0.1754, 0.7142], ["O", 0.2623, 0.6967, 0.6576], ["O", 0.8111, 0.7171, 0.5671], ["O", 0.8723, 0.4593, 0.5393], ["Ga", 0.1699, 0.0829, 0.5714], ["O", 0.217, 0.5726, 0.5569], ["O", 0.5119, 0.2937, 0.6848], ["O", 0.6999, 0.7032, 0.7476], ["O", 0.9445, 0.6751, 0.8066], ["O", 0.1986, 0.671, 0.8567], ["O", 0.1313, 0.0476, 0.4562], ["Al", 0.1185, 0.7495, 0.6919], ["Ga", 0.6803, 0.3848, 0.6576], ["Al", 0.0947, 0.0833, 0.8274], ["O", 0.51, 0.7904, 0.6101], ["Al", 0.4859, 0.4238, 0.5918], ["O", 0.6515, 0.0422, 0.976], ["Ga", 0.3558, 0.4065, 0.6826], ["Al", 0.7881, 0.3724, 0.7623], ["O", 0.7262, 0.4593, 0.714], ["Ga", 0.3528, 0.7849, 0.7601], ["Al", 0.4227, 0.1957, 0.5212]]}, "definitions": "The barrier for holes is the channel's valence edge less the insulator's, and that for electrons is the insulator's conduction edge less the channel's. By our own rule, the glass's valence edge passes over one filled level for every 20 anions, which in oxides usually puts it 0.2 to 0.7 eV under the highest, and with nitrogen can put it further. Its conduction edge passes over up to as many empty levels that are spread over fewer than ten atoms.", "run_times": ["r²SCAN and HSE06 on the channel's crystal in our DFT code (8 atoms): 9 s on 16 vCPUs (AMD EPYC).", "melt, quench and vibrations of the glass with PET-MAD, 6 runs (125 atoms): 1,431 to 3,516 s each on 4 vCPUs (AMD EPYC, Intel Xeon).", "r²SCAN relaxation of the glass in our DFT code, 6 runs (125 atoms): 185 to 654 s each on 16 vCPUs (AMD EPYC, Intel Xeon).", "levels of the glass in our DFT code, once with HSE06 and twice with dielectric-dependent PBE0, 6 runs (125 atoms): 289 to 630 s each on 16 vCPUs (AMD EPYC, Intel Xeon).", "melt and quench of the insulator on the channel with PET-MAD, 10 runs (250 atoms): 720 to 1,575 s each on 16 vCPUs (AMD EPYC, Intel Xeon).", "r²SCAN relaxation of the stack in our DFT code, 10 runs (250 atoms): 101 to 225 s each on 16 vCPUs (AMD EPYC, Intel Xeon)."]}